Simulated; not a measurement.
{"formula": "ZnS", "space_group": "P3m1", "property": "effective masses", "method": {"name": "HSE06 with spin–orbit coupling for the holes and without phonons, as the bare bands' conductivity masses, averaged over each edge's carriers at 300 K", "program": "dft", "known_error": "In our tests on 15 crystals without moments and with gaps over 1 eV, HSE06's electron masses were typically 10% from the measured ones, while holes' are less sure."}, "notes": ["The remaining notes are on the crystal's structure and ground state.", "The gap in r²SCAN is typically 20 to 30% too narrow, by our tests."], "structure": {"cell": {"a": 3.81, "c": 74.709}, "sites": [["Zn", "1a", 0, 0, 0], ["Zn", "1a", 0, 0, 0.0834], ["Zn", "1a", 0, 0, 0.1668], ["Zn", "1a", 0, 0, 0.2502], ["Zn", "1a", 0, 0, 0.3752], ["Zn", "1a", 0, 0, 0.5002], ["Zn", "1a", 0, 0, 0.6252], ["Zn", "1a", 0, 0, 0.7501], ["Zn", "1a", 0, 0, 0.8751], ["Zn", "1b", "1/3", "2/3", 0.0417], ["Zn", "1b", "1/3", "2/3", 0.2085], ["Zn", "1b", "1/3", "2/3", 0.3335], ["Zn", "1b", "1/3", "2/3", 0.4169], ["Zn", "1b", "1/3", "2/3", 0.5419], ["Zn", "1b", "1/3", "2/3", 0.6668], ["Zn", "1b", "1/3", "2/3", 0.7918], ["Zn", "1b", "1/3", "2/3", 0.9167], ["Zn", "1c", "2/3", "1/3", 0.1251], ["Zn", "1c", "2/3", "1/3", 0.2919], ["Zn", "1c", "2/3", "1/3", 0.4586], ["Zn", "1c", "2/3", "1/3", 0.5835], ["Zn", "1c", "2/3", "1/3", 0.7085], ["Zn", "1c", "2/3", "1/3", 0.8334], ["Zn", "1c", "2/3", "1/3", 0.9584], ["S", "1a", 0, 0, 0.0522], ["S", "1a", 0, 0, 0.1356], ["S", "1a", 0, 0, 0.219], ["S", "1a", 0, 0, 0.3439], ["S", "1a", 0, 0, 0.469], ["S", "1a", 0, 0, 0.5939], ["S", "1a", 0, 0, 0.7189], ["S", "1a", 0, 0, 0.8438], ["S", "1a", 0, 0, 0.9688], ["S", "1b", "1/3", "2/3", 0.0104], ["S", "1b", "1/3", "2/3", 0.1772], ["S", "1b", "1/3", "2/3", 0.3023], ["S", "1b", "1/3", "2/3", 0.3857], ["S", "1b", "1/3", "2/3", 0.5106], ["S", "1b", "1/3", "2/3", 0.6356], ["S", "1b", "1/3", "2/3", 0.7605], ["S", "1b", "1/3", "2/3", 0.8855], ["S", "1c", "2/3", "1/3", 0.0938], ["S", "1c", "2/3", "1/3", 0.2606], ["S", "1c", "2/3", "1/3", 0.4273], ["S", "1c", "2/3", "1/3", 0.5523], ["S", "1c", "2/3", "1/3", 0.6772], ["S", "1c", "2/3", "1/3", 0.8022], ["S", "1c", "2/3", "1/3", 0.9271]], "relaxed_in": "r²SCAN", "starting_structure": "a calculated one from the Materials Project"}, "values": {"electron_mass_mₑ": 0.25, "electron_mass_in_the_lightest_direction_mₑ": 0.21, "electron_mass_in_the_heaviest_direction_mₑ": 0.38, "electron_density_of_states_mass_mₑ": 0.21, "effective_density_of_conduction_states_at_300_K_per_cm3": 2.3e+18, "hole_mass_mₑ": 1.4, "hole_mass_in_the_lightest_direction_mₑ": 1.2, "hole_mass_in_the_heaviest_direction_mₑ": 2.7, "hole_density_of_states_mass_mₑ": 1.2, "effective_density_of_valence_states_at_300_K_per_cm3": 3.5e+19}, "measured": ["Measured on ZnS (F-43m): electron mass 0.2 m_e (infrared cyclotron resonance in pulsed fields).", "Measured on ZnS (phase not stated): electron mass 0.28 m_e (300 K).", "Measured on ZnS (phase not stated): hole mass 0.57 m_e (average weighted mass).", "Measured on ZnS (phase not stated): hole mass 0.57 m_e (weighted average).", "Measured on ZnS (phase not stated): hole mass 0.58 m_e."], "ground_state": {"method": "r²SCAN", "program": "dft", "energy_above_hull_meV_per_atom": 0, "magnetic_order": "none"}, "notes_on_the_results": {"notes": ["Electrons at 300 K, from the DFT code's levels in HSE06, without spin–orbit coupling, which in r²SCAN hardly moves the levels near the edge. The sums are on a k-mesh of 18,816 points, calculated only where there are carriers. HSE06's levels were found at 37 distinct points, and give a gap of 3.38 eV. The electrons lie in one valley at Γ.", "Over all their valleys, the conductivity mass is 0.21 mₑ in the ab plane and 0.38 along c, with a harmonic mean of 0.25. The density-of-states mass is 0.21 mₑ, and so the complexity factor is 0.8, which is that mass over the conductivity mass's harmonic mean in all three directions, both unrounded, to the power 3/2. Among the calculated states within 0.1 eV of the edge, the next band lies at least 0.03 eV higher at the same wavevector. At the centre of the edge's valley, the two are 0.13 eV apart.", "A correction from r²SCAN for the sums' k-mesh changes the mean mass by under 3%.", "The electrons' k-points were shared among 6 runs, each of which made HSE06 self-consistent anew, so they took more computing than one run would need.", "Holes at 300 K, from the DFT code's levels in HSE06, with spin–orbit coupling. The sums are on a k-mesh of 11,560 points, calculated only where there are carriers. HSE06's levels were found at 112 distinct points, and give a gap of 3.35 eV. The holes lie in one valley at Γ.", "Over all their valleys, the conductivity mass is 1.16 mₑ in the ab plane and 2.71 along c, with a harmonic mean of 1.44. The density-of-states mass is 1.24 mₑ, and so the complexity factor is 0.8, which is that mass over the conductivity mass's harmonic mean in all three directions, both unrounded, to the power 3/2. Somewhere among the calculated states within 0.1 eV of the edge, the band comes within 0.015 eV of the next. At the centre of the edge's valley, the next three bands lie 10, 24 and 28 meV lower.", "The holes' k-points were shared among 15 runs, each of which made HSE06 self-consistent anew, so they took more computing than one run would need."]}, "run_times": {"this_property": ["HSE06 single point (48 atoms, 25 k-points): 51 s on 32 vCPUs (Intel Xeon).", "r²SCAN single point with band energies, 13 runs (48 atoms, 25 k-points): from 28 s (bands at 6 k-points) to 2.7 min (bands at 27 k-points) on 32 vCPUs (Intel Xeon), summing to 15 min.", "r²SCAN+SOC single point with band energies, 29 runs (48 atoms, 25 k-points): from 3.5 min (bands at 5 k-points) to 12 min (bands at 15 k-points) on 32 vCPUs, summing to 4.4 h.", "HSE06 single point with band energies, 6 runs (48 atoms, 25 k-points): from 79 s (bands at 4 k-points) to 4.3 min (bands at 8 k-points) on 32 vCPUs, summing to 19 min.", "HSE06+SOC single point with band energies, 15 runs (48 atoms, 25 k-points): from 43 min (bands at 2 k-points) to 2.8 h (bands at 8 k-points) on 8 vCPUs, summing to 26 h.", "Together these used 367 vCPU-hours."]}}